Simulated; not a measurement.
{"property": "how strain changes a hop's barrier", "host": "4H-SiC", "formula": "SiC", "defect": "P on a site of Si paired with a vacancy of Si", "symbol": "P_Si–v_Si", "method": "Plane-wave PAW DFT, in a supercell of 160 sites with one k-point away from Γ, Gaussian smearing of 0.01 eV and no symmetry, at 0 K and without vibrations, dispersion or spin–orbit coupling. The starts are the lowest form and the highest saddle of the lowest path for long-range travel that a search with elastic bands had found in r²SCAN, without strain and with an older build. That path keeps the vacancy within 4.4 Å of the guest. r²SCAN relaxed the atoms to 0.005 eV/Å without strain, and to 0.01 at each strain of the series. The saddle, to twice those forces, came from a minimum-mode search that tested its curvature and order once but not its ends, and was mostly followed by relaxations across that mode and our own Newton steps along it. HSE06 and PBEsol each moved the atoms again, without strain. Each method has its own lattice and elastic constants, and its cutoff's middle is 450 eV in r²SCAN, 390 eV in HSE06 and 390 eV in PBEsol. Each relaxed cell was searched for lower electronic states. A strained one starts from the unstrained structure and magnetic order, so another form may come lower under strain. Dipoles come from the stress less the perfect supercell's, averaged over the defect's own symmetry. Charged formation energies have Kumagai and Oba's correction, with r²SCAN's static permittivity and its slope in the strain. Their dipoles take the band edge's own slope, in place of the program's estimated offset. A barrier is a plain difference of energies.", "known_error": "This kind missed its check against measurements. The main methods missed five measured migration volumes, all small, by 93% of their mean size on average. Only one was in a host with a gap, germanium, where r²SCAN has the right sign but over twice the size. No saddle's anisotropy was checked. A migration volume can depend on the supercell's size, mostly in oxides and Ge. In r²SCAN a larger supercell changed 13 of 77 migration volumes by over 10% and 0.5 Å³, with a median of 19% among those. Ten of them were among the 32 in oxides, and two among the five in Ge.", "definitions": "Strain and stress are positive in tension. The conventional cell's a lies along x and its b in the plane of x and y, and tensors are listed as xx, yy, zz, yz, xz and xy. The elastic dipole is minus the formation energy's slope in the strain, with the atoms' chemical potentials fixed. The relaxation volume is that energy's slope in the pressure, where 1 Å³ is 6.24 meV/GPa. It's the crystal's change of volume at a fixed number of sites. An atom's listed neighbours are only its nearest, and may leave out bonds that are over about a tenth longer. So these volumes and the series leave out the new site that a vacancy's atom may take elsewhere, which its formation volume and enthalpy would include. A charged defect's values depend on where its electrons go, and have the Fermi level tied to the valence band's top unless they name the conduction band. Where a strain splits either edge, dipoles and slopes take its mean. The barrier is the saddle's energy over the lowest form's, which needn't lie beside it, and leaves out the defect's formation. The migration dipole is the saddle's less the mean over the lowest form's orientations, and a positive migration volume means that pressure raises the barrier. Under biaxial strain the crystal is a film on the named plane with a free face, and under uniaxial stress a bar along the named direction with free sides, both by linear elasticity. Planes or directions that are alike in r²SCAN are listed apart where another method tells them apart. They may be alike only by chance. Otherwise that method's state has less symmetry, or a slight distortion was averaged away in r²SCAN, and then which of them is singled out is arbitrary. Slopes are for the printed orientation under each equivalent plane or direction. The series takes at each sign the one that lowers the energy most, as if the defect could turn, and does so for the form and the saddle separately, so it gives the easiest copy of this hop, which needn't be enough for long-range travel. The barrier's slopes hold only while a strain splits the lowest form's orientations by less than kT.", "notes": ["By the search, a change of spin on the way could lower the barrier.", "Another form lay within 0.15 eV of the lowest, and could fall below it under strain.", "This charge needn't be the stable one at a given Fermi level.", "The series changes the barrier by more than the margin at which the search met another path's top. No such rival was strained, so at the larger strains this needn't be the barrier to travel.", "Without strain, one such path runs only within one plane, or any equivalent one, and the search found none as low that spreads further.", "In r²SCAN the search for lower electronic states lowered the saddle by 0.42 eV, and the values are for that lower state."], "host_crystal": {"space_group": "P6_3mc", "a_b_c_Å": {"r²SCAN": [3.078, 3.078, 10.077], "HSE06": [3.073, 3.073, 10.056], "PBEsol": [3.078, 3.078, 10.075]}, "volume_per_atom_Å3": {"r²SCAN": 10.33, "HSE06": 10.28, "PBEsol": 10.33}, "bulk_modulus_GPa": {"r²SCAN": 227, "HSE06": 233, "PBEsol": 222}, "elastic_constants_in_r²SCAN_GPa": {"C11": 524, "C12": 108, "C13": 51, "C33": 573, "C44": 172, "C66": 208}, "band_gap_eV": {"r²SCAN": 2.61, "HSE06": 3.15, "PBEsol": 2.12}, "gap_under_pressure_meV_per_GPa": {"r²SCAN": 2.2, "HSE06": 2.4, "PBEsol": 1.1}}, "lowest_form": {"charge": 1, "net_spin_μB": 0, "structure_in_r²SCAN": {"point_group_within_0.1_Å": "1", "in_words": "One P has 3 C at 1.85 to 1.86 Å, and lies on a site of Si, which in the perfect crystal has 4 neighbours at a mean 1.89 Å. One C has 3 C at 1.52 to 1.53 Å, and lies 0.48 Å from a site of Si, which in the perfect crystal has 4 neighbours at a mean 1.89 Å. A site of C, which in the perfect crystal has 4 neighbours at a mean 1.89 Å, is empty, with 2 Si at 1.76 Å, 1 P at 1.94 Å and 1 C at 2.37 Å from its middle.", "nearest_atoms_Å": ["P 1.05 -1.36 0.17", "C -0.53 1.79 0.31", "C -1.84 2.15 -0.38", "C 0.79 2.16 -0.36", "C -0.52 1.46 1.80", "Si -0.71 -0.52 -2.22", "Si -2.02 -1.28 -0.08", "C 2.56 -0.48 -0.43", "C 1.06 -3.12 -0.45", "C 1.07 -1.33 2.03"]}, "Bader_charges_and_volumes_in_r²SCAN": "P +1.37 e and 12.3 Å³; C +0.01 e and 8.3 Å³; the perfect host's C -2.89 e and 16.4 Å³; the perfect host's Si +2.89 e and 4.2 Å³", "elastic_dipole_eV": {"r²SCAN": [-9.1, -3.9, -26.2, 6.8, 10.0, -3.6], "HSE06": [-10.2, -4.9, -27.6, 6.9, 10.1, -3.7], "PBEsol": [-9.6, -5.4, -26.0, 6.1, 9.1, -3.4]}, "relaxation_volume_Å3": {"r²SCAN": -9.3, "HSE06": -9.8, "PBEsol": -9.9}, "relaxation_volume_with_the_Fermi_level_at_the_conduction_band_Å3": {"r²SCAN": -8.9, "HSE06": -9.5, "PBEsol": -9.7}}, "saddle": {"charge": 1, "net_spin_μB": 0, "structure_in_r²SCAN": {"point_group_within_0.1_Å": "m", "in_words": "One P lies between the sites, with 1 C at 1.73 Å and 2 C at 1.95 Å. A site of Si, which in the perfect crystal has 4 neighbours at a mean 1.89 Å, is empty, with 4 C at 1.91 to 2.08 Å from its middle. A site of Si, which in the perfect crystal has 4 neighbours at a mean 1.89 Å, is empty, with 4 C at 1.91 to 2.09 Å from its middle. The largest moments, in μB, are 0.51 on C, 0.50 on C, -0.44 on C and -0.35 on C.", "nearest_atoms_Å": ["P -0.13 0.07 0.34", "C 0.96 -0.55 -0.85", "C 0.72 1.15 1.73", "C -0.64 -1.20 1.73", "C -0.88 2.23 -0.85", "C -2.37 -0.35 -0.85", "C -0.69 -3.32 -0.89", "C 2.54 2.27 -0.89"]}, "Bader_charges_and_volumes_in_r²SCAN": "P +1.50 e and 9.9 Å³", "elastic_dipole_eV": {"r²SCAN": [10.1, 0.3, 3.0, 1.2, -2.1, -8.5], "HSE06": [9.7, -0.3, 2.2, 1.5, -2.5, -8.7], "PBEsol": [5.8, -6.5, 1.5, 1.8, -3.2, -7.8]}, "relaxation_volume_Å3": {"r²SCAN": 3.1, "HSE06": 2.7, "PBEsol": 0.2}, "relaxation_volume_with_the_Fermi_level_at_the_conduction_band_Å3": {"r²SCAN": 3.5, "HSE06": 3.0, "PBEsol": 0.4}}, "hop": {"largest_moves_between_its_ends": "P by (1.5, 2.7, 0.0) Å", "barrier_eV": {"r²SCAN": 5.47, "HSE06": 6.28, "PBEsol": 6.23}, "migration_dipole_eV": {"r²SCAN": [16.6, 6.8, 29.3, 1.2, -2.1, -8.5], "HSE06": [17.3, 7.3, 29.7, 1.5, -2.5, -8.7], "PBEsol": [13.3, 1.0, 27.5, 1.8, -3.2, -7.8]}, "migration_volume_Å3": {"r²SCAN": 12.5, "HSE06": 12.5, "PBEsol": 10.1}, "slopes_of_the_barrier": {"meV_per_%_of_biaxial_strain": {"(0 0 1)": {"r²SCAN": -182, "HSE06": -186, "PBEsol": -84}}, "meV_per_%_of_strain_under_uniaxial_stress": {"[1 0 0]": {"r²SCAN": -132, "HSE06": -134, "PBEsol": -108}, "[1 1 0]": {"r²SCAN": 45, "HSE06": 47, "PBEsol": 87}, "[0 1 0]": {"r²SCAN": -132, "HSE06": -134, "PBEsol": -78}}}, "classical_rates_with_an_assumed_prefactor_of_1e13_per_s": {"at_400_°C": {"log10_of_hops_per_s": {"r²SCAN": -27.9, "HSE06": -34.0, "PBEsol": -33.6}, "factor_at_1_GPa_of_pressure": {"r²SCAN": 0.26, "HSE06": 0.26, "PBEsol": 0.34}, "range_of_the_methods_in_decades": 6.1}, "at_1000_°C": {"log10_of_hops_per_s": {"r²SCAN": -8.6, "HSE06": -11.8, "PBEsol": -11.6}, "factor_at_1_GPa_of_pressure": {"r²SCAN": 0.49, "HSE06": 0.49, "PBEsol": 0.56}, "range_of_the_methods_in_decades": 3.2}}}, "agreement_of_the_methods": "Each of the defect's volumes and slopes has 3 methods. Of the 9 that aren't close to zero, they agree on every sign, and their range is a median 42% of the largest size.", "series_in_r²SCAN": {"hydrostatic_pressure": {"volume_change_%": [-1.5, 0.0, 1.5], "pressure_GPa": [3.51, 0.0, -3.3], "lowest_form": {"mean_distance_from_P_to_its_3_nearest_C_Å": [1.848, 1.857, 1.866]}, "saddle": {"mean_distance_from_P_to_its_1_nearest_C_Å": [1.726, 1.732, 1.738], "mean_distance_from_an_empty_site_of_Si_to_its_neighbours_Å": [1.986, 2.008, 2.03]}, "barrier_eV": [5.728, 5.466, 5.2]}, "biaxial_strain_on_(0 0 1)": {"strain_%": [-2.0, -1.0, 0.0, 1.0, 2.0], "stress_GPa": [-13.58, -6.51, 0.0, 5.98, 11.45], "volume_change_per_unit_strain": 1.82, "lowest_form": {"mean_distance_from_P_to_its_3_nearest_C_Å": [1.837, 1.847, 1.857, 1.867, 1.876]}, "saddle": {"mean_distance_from_P_to_its_1_nearest_C_Å": [1.721, 1.727, 1.732, 1.737, 1.742], "mean_distance_from_an_empty_site_of_Si_to_its_neighbours_Å": [1.944, 1.978, 2.008, 2.038, 2.067]}, "barrier_eV": [5.806, 5.642, 5.466, 5.277, 5.074]}, "uniaxial_stress_along_[1 0 0]_unless_another_is_named": {"strain_%": [-1.0, 0.0, 1.0], "stress_GPa": [-5.12, 0.0, 4.86], "volume_change_per_unit_strain": 0.73, "lowest_form": {"direction": ["[1 0 0]", null, "[0 1 0]"], "mean_distance_from_P_to_its_3_nearest_C_Å": [1.853, 1.857, 1.859]}, "saddle": {"direction": ["[1 1 0]", null, "[1 0 0]"], "mean_distance_from_P_to_its_1_nearest_C_Å": [1.733, 1.732, 1.736], "mean_distance_from_an_empty_site_of_Si_to_its_neighbours_Å": [1.996, 2.008, 2.02]}, "barrier_eV": [5.448, 5.466, 5.382]}}, "run_times": ["r²SCAN relaxation and search for lower states of the perfect supercell, in the DFT code (160 atoms): 68 s on 8 vCPUs (AMD EPYC).", "r²SCAN relaxation and search for lower states, in the DFT code (159 atoms): 68 s on 8 vCPUs (AMD EPYC).", "r²SCAN relaxations and searches for lower states under strain of the perfect supercell, in the DFT code, 5 runs (160 atoms): 83 to 167 s each on 8 vCPUs (AMD EPYC).", "r²SCAN relaxations and searches for lower states under strain, in the DFT code (159 atoms): 662 s on 8 vCPUs (Intel Xeon).", "r²SCAN saddle search and search for lower states, in the DFT code (159 atoms): 1,209 s on 8 vCPUs (AMD EPYC).", "r²SCAN saddle searches and searches for lower states under strain, in the DFT code (159 atoms): 1,735 s on 8 vCPUs (Intel Xeon).", "HSE06 relaxation and search for lower states of the perfect supercell, in the DFT code (160 atoms): 23 s on one H100.", "HSE06 relaxation and search for lower states, in the DFT code (159 atoms): 820 s on 8 vCPUs (AMD EPYC).", "HSE06 saddle search and search for lower states, in the DFT code (159 atoms): 1,521 s on 8 vCPUs (AMD EPYC).", "PBEsol relaxation and search for lower states of the perfect supercell, in the DFT code (160 atoms): 33 s on 8 vCPUs (AMD EPYC).", "PBEsol relaxation and search for lower states, in the DFT code (159 atoms): 83 s on 8 vCPUs (AMD EPYC).", "PBEsol saddle search and search for lower states, in the DFT code (159 atoms): 501 s on 8 vCPUs (AMD EPYC)."]}